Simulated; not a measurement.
{"formula": "HfGe2F8", "space_group": "C2/m", "property": "Seebeck coefficient against doping and temperature", "of": {"carriers": "holes"}, "method": {"name": "Boltzmann equation at a constant relaxation time, on HSE06's bands with spin–orbit coupling, as our own script fitted them to its levels and r²SCAN's", "program": "The DFT code and BoltzTraP2 26.3.1", "known_error": "In our only tests with gaps over 1 eV in r²SCAN, on three oxides and TiCoSb, whose gaps reach 2.2 eV, it fell short of all 14 measured coefficients, typically by a third."}, "notes": ["BoltzTraP2 interpolated the bands from 578 k-points that symmetry leaves distinct, and misses further points near the edges by about 1 meV.", "Each mass is that of one parabolic band with as many holes and the same conductivity or Seebeck coefficient.", "The values without an axis are for grains of all orientations side by side. In so low a symmetry the axes are the conductivity's principal ones, which are found anew at each doping and temperature.", "While one sign of carrier conducts, the coefficient depends on how the relaxation time changes with energy, and not on its length. The second set of values has scattering in proportion to the density of states, which in doped crystals missed measurements by more, nearly always falling short, and sometimes had the wrong sign.", "Doping only moves the Fermi level in the static crystal's bands, which is crude at 10²¹ per cm³. Phonon drag and polarons are left out, and whether the crystal can be so doped or so heated isn't calculated.", "The remaining notes are on the crystal's structure and ground state.", "The gap of a halide in r²SCAN+rVV10 is typically 25 to 35% too narrow, by our tests."], "caution": "Some of these results are doubtful; see the notes after them.", "values": {"net_doping_per_cm3": [1e+18, 1e+19, 1e+20, 1e+21], "seebeck_coefficient_microvolt_per_K": {"300 K": [714, 516, 320, 142], "600 K": [784, 586, 387, 191], "900 K": [810, 612, 413, 213]}, "seebeck_coefficient_with_scattering_by_density_of_states_microvolt_per_K": {"300 K": [633, 435, 246, 95], "600 K": [743, 545, 348, 164], "900 K": [805, 607, 409, 220]}, "seebeck_coefficient_by_axis_microvolt_per_K": {"best conducting": {"300 K": [718, 520, 325, 155], "600 K": [800, 601, 403, 207], "900 K": [828, 629, 431, 231]}, "second": {"300 K": [702, 504, 307, 120], "600 K": [784, 585, 387, 188], "900 K": [803, 605, 406, 205]}, "third": {"300 K": [723, 525, 330, 150], "600 K": [763, 565, 366, 169], "900 K": [790, 592, 393, 193]}}, "conductivity_over_relaxation_time_1e18_per_ohm_m_s": {"300 K": [0.011, 0.11, 1.1, 9.8], "600 K": [0.0085, 0.085, 0.85, 7.9], "900 K": [0.0068, 0.068, 0.68, 6.3]}, "conductivity_over_relaxation_time_by_axis_1e18_per_ohm_m_s": {"best conducting": {"300 K": [0.012, 0.12, 1.2, 11], "600 K": [0.01, 0.1, 1.0, 9.7], "900 K": [0.0087, 0.087, 0.86, 8.3]}, "second": {"300 K": [0.011, 0.11, 1.1, 9.2], "600 K": [0.0081, 0.081, 0.81, 7.5], "900 K": [0.0064, 0.064, 0.63, 5.9]}, "third": {"300 K": [0.01, 0.1, 0.99, 9.2], "600 K": [0.0074, 0.074, 0.73, 6.4], "900 K": [0.0054, 0.054, 0.53, 4.8]}}, "fermi_level_below_the_valence_band_top_eV": {"300 K": [-0.15, -0.09, -0.02, 0.05], "600 K": [-0.36, -0.24, -0.12, 0.01], "900 K": [-0.58, -0.41, -0.23, -0.04]}, "conductivity_mass_in_electron_masses": {"300 K": [2.6, 2.6, 2.6, 2.9], "600 K": [3.3, 3.3, 3.3, 3.6], "900 K": [4.1, 4.1, 4.2, 4.4]}, "seebeck_mass_in_electron_masses": {"300 K": [5.5, 5.5, 5.6, 5.7], "600 K": [4.7, 4.7, 4.7, 4.4], "900 K": [3.9, 3.9, 3.8, 3.6]}, "highest_power_factor_over_relaxation_time_1e10_W_per_m_K2_s": {"300 K": 20, "600 K": 29, "900 K": 29}, "doping_at_that_power_factor_per_cm3": {"300 K": 9e+20, "600 K": 1e+21, "900 K": 1e+21}, "seebeck_coefficient_at_that_power_factor_microvolt_per_K": {"300 K": 153, "600 K": 191, "900 K": 213}, "gap_of_these_bands_eV": 6.07}, "structure": {"cell": {"a": 9.212, "b": 7.24, "c": 5.093, "beta": 104.22}, "sites": [["Hf", "2a", 0, 0, 0], ["Ge", "4i", 0.3565, 0, 0.7154], ["F", "4i", 0.1309, 0, 0.7346], ["F", "4i", 0.3843, 0, 0.0846], ["F", "8j", 0.1279, 0.1963, 0.218]], "relaxed_in": "r²SCAN+rVV10", "starting_structure": "a calculated one from the Alexandria database"}, "ground_state": {"method": "r²SCAN+rVV10", "program": "dft", "energy_above_hull_meV_per_atom": 76, "magnetic_order": "none"}, "notes_on_the_results": {"notes": ["The bands are r²SCAN's, corrected by a fit to HSE06's own levels at 42 k-points. Near the edges the fit misses a point that is left out of it by about 3 meV, on average.", "The bands have a gap of 6.07 eV, against a gap of 5.20 eV in r²SCAN with spin–orbit coupling.", "Within 0.3 eV of their top, the valence bands have maxima at a point near k = (0.75, 0, −0.36) (2 valleys) and at Γ (one valley, 0.02 eV lower). Here k is in the reciprocal axes of the conventional cell. Valleys with a barrier of under 15 meV between them count as one.", "The highest power factor is sought among the dopings of 10¹⁷ to 10²¹ per cm³ that give the coefficient the carriers' own sign, and leave the Fermi level within 0.5 eV of the gap. At 600 and 900 K it is still rising at one of those limits."]}, "run_times": {"this_property": ["r²SCAN single point (11 atoms, 60 k-points): 4 s on 4 vCPUs (Intel Xeon 6975P-C).", "r²SCAN single point (11 atoms, 256 k-points): 6 s on 16 vCPUs (Intel Xeon).", "r²SCAN single point with band energies, 2 runs (11 atoms, 60 k-points): 7 s (bands at 15 k-points) and 10 s (bands at 118 k-points) on 4 vCPUs (Intel Xeon 6975P-C).", "r²SCAN single point with band energies (11 atoms, 60 k-points, bands at 62 k-points): 11 s on 16 vCPUs (Intel Xeon).", "r²SCAN+SOC single point with band energies, 9 runs (11 atoms, 60 k-points): from 6 s (bands at 6 k-points) to 30 s (bands at 91 k-points) on 16 vCPUs, summing to 2.9 min.", "Gaussian-process model of a hybrid's correction to the bands, 3 runs: 2 to 3 s each on 4 vCPUs (Intel Xeon), summing to 8 s.", "HSE06+SOC single point with band energies, 2 runs (11 atoms, 30 k-points, light settings): 61 s (bands at 12 k-points) and 2.1 min (bands at 18 k-points) on 16 vCPUs (Intel Xeon).", "BoltzTraP2, band interpolation and Boltzmann transport (11 atoms, 7 bands, 578 irreducible k-points): 7 s on 4 vCPUs (Intel Xeon).", "BoltzTraP2, band interpolation and search for valleys (11 atoms, 7 bands, 578 irreducible k-points): 4 s on 4 vCPUs (Intel Xeon).", "Together these used 1.7 vCPU-hours."]}}